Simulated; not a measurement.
{"formula": "TiRu5Ga4", "space_group": "P4/mmm", "property": "plasma frequency and Fermi velocity", "method": {"name": "r²SCAN", "program": "The DFT code and BoltzTraP2 26.3.1", "known_error": "In our tests on 28 metals, its plasma frequencies missed the measured ones by 13% in the median and were mostly too high, most of all in the magnets Fe and FeSn, at 1.7 and 2.6 times the measured."}, "notes": ["BoltzTraP2 interpolated the bands from 2480 irreducible k-points. The sums over the Fermi surface are at 300 K, without spin–orbit coupling. The plasma frequency is Drude's, unscreened. All electrons are taken to have one mean free path λ, which isn't calculated. Correlations that make electrons heavier are left out.", "These are the figures of the magnetic order that is given, and can change much with that order."], "caution": "The crystal's structure or ground state is in some doubt; see the notes after the results.", "values": {"plasma_frequency_eV": 5.58, "rms_fermi_velocity_1e5_m_per_s": 4.66, "resistivity_times_mean_free_path_1e-16_ohm_m2": 8.79, "lowest_plasma_frequency_eV": 4.0, "highest_plasma_frequency_eV": 6.22, "resistivity_times_mean_free_path_along_best_axis_1e-16_ohm_m2": 7.33, "resistivity_times_mean_free_path_along_worst_axis_1e-16_ohm_m2": 14.5, "spin_polarisation_of_current_percent": 0}, "structure": {"cell": {"a": 3.026, "c": 14.93}, "sites": [["Ti", "1a", 0, 0, 0], ["Ru", "1d", 0.5, 0.5, 0.5], ["Ru", "2h", 0.5, 0.5, 0.1015], ["Ru", "2h", 0.5, 0.5, 0.3002], ["Ga", "2g", 0, 0, 0.2011], ["Ga", "2g", 0, 0, 0.3999]], "relaxed_in": "r²SCAN", "starting_structure": "a calculated one from the Alexandria database"}, "ground_state": {"method": "r²SCAN", "program": "dft", "energy_above_hull_meV_per_atom": 40, "magnetic_order": "ferromagnetic", "kind_of_order_is_decided_in_this_method": false}, "notes_on_the_results": {"notes": ["The plasma frequency is 6.22 eV in the ab plane and 4.00 along c, with a root mean square of 5.58.", "The resistivity times λ is 7.33 × 10⁻¹⁶ Ω m² in the ab plane and 14.5 along c, with a harmonic mean of 8.79.", "The mean plasma frequency is 3.95 eV for the majority spin and 3.95 eV for the minority spin, which add in squares. In these sums the two spins have 0.36 and 0.39 states per eV and atom, with root-mean-square velocities of 4.76 and 4.56 × 10⁵ m/s. With one relaxation time, the current's spin polarisation is 0%.", "The remaining notes are on the crystal's structure and ground state.", "The magnetic order is undecided, since the lowest states are too close to rank with confidence. DFT often gives a metal weak moments that the real one lacks, so this one's may not be real."]}, "run_times": {"this_property": ["r²SCAN single point with band energies, 13 runs (10 atoms, 676 k-points, spin-polarised): from 19 s (bands at 70 k-points) to 58 s (bands at 320 k-points) on 16 vCPUs, summing to 7.0 min.", "BoltzTraP2, band interpolation and Boltzmann transport, 5 runs (10 atoms, 20 bands): from 11 s (156 irreducible k-points) to 67 s (2,480 irreducible k-points) on 4 vCPUs (AMD EPYC), summing to 2.1 min.", "Together these used 2.0 vCPU-hours."]}}